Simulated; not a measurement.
{"formula": "ZnNi2O3(O2)", "space_group": "C2/m", "property": "magnetic ground state among collinear orders", "method": {"name": "r²SCAN+U (U = 2.4 eV on Ni)", "program": "dft", "known_error": "On oxides and halides with a U in our tests, it told rightly whether a magnet has a net moment or is an antiferromagnet in 158 of 184, missed measured ordered moments by 0.3 μB on average, and gave an order to 10 of 11 that really have none. Its competing phases and elements may have used one too. Put on one zero, their energies agreed within 0.13 meV per atom in nine of ten, but about one magnetic run in fifty ended in another state."}, "notes": ["The moments are spins alone, and a site's is that within a sphere whose radius is about 0.4 of its atom's shortest bond.", "A label such as Ni1 counts that element's sites, in the structure's order.", "The crystal's O₂ or O₃ groups have unpaired electrons, which r²SCAN+U spreads into a band. The superoxides of K, Rb and Cs are really insulators (Kováčik et al., 2012, arXiv:1206.1423), and this crystal may well be one too."], "caution": "Some of these results are doubtful; see the notes after them.", "structure": {"cell": {"a": 10.781, "b": 3.811, "c": 10.431, "beta": 105.19}, "sites": [["Zn", "4i", 0.0955, 0, 0.2144], ["Ni", "4i", 0.2573, 0, 0.6006], ["Ni", "4i", 0.2656, 0, 0.9083], ["O", "4i", 0.0902, 0, 0.6461], ["O", "4i", 0.0938, 0, 0.7738], ["O", "4i", 0.1991, 0, 0.0634], ["O", "4i", 0.212, 0, 0.4089], ["O", "4i", 0.3659, 0, 0.7822]], "relaxed_in": "r²SCAN+U (U = 2.4 eV on Ni)", "starting_structure": "a calculated one from the Alexandria database"}, "values": {"magnetic_order": "antiferromagnetic", "kind_of_order_is_decided_in_this_method": false, "net_moment_μB_per_formula_unit": 0.0, "site_moments_μB": {"Ni1": [1.42, -1.42], "Ni2": [1.4, -1.4], "O1": [0.42, -0.42], "O2": [0.33, -0.33], "O3": [0.05, -0.05], "O4": [0.05, -0.05], "O5": [0.06, -0.06]}, "list_of_orders": [{"order": "the ground state's order (spins opposed in none of the Ni2–Ni2 pairs at 2.78 Å, none of the Ni1–Ni1 pairs at 2.81 Å, none at 3.81 Å, none of the Ni2–Ni2 pairs at 3.81 Å and all at 4.91 Å)", "energy_meV_per_magnetic_atom": -0.7}, {"order": "parallel spins", "energy_meV_per_magnetic_atom": 0}, {"order": "spins opposed in all of the Ni2–Ni2 pairs at 2.78 Å, all of the Ni1–Ni1 pairs at 2.81 Å, none at 3.81 Å, none of the Ni2–Ni2 pairs at 3.81 Å and all at 4.91 Å", "energy_meV_per_magnetic_atom": 4.1}, {"order": "spins opposed in half of the Ni2–Ni2 pairs at 2.78 Å, half of the Ni1–Ni1 pairs at 2.81 Å, all at 3.81 Å, all of the Ni2–Ni2 pairs at 3.81 Å and all at 4.91 Å", "energy_meV_per_magnetic_atom": 110}]}, "ground_state": {"method": "r²SCAN+U", "program": "dft", "energy_above_hull_meV_per_atom": 217}, "notes_on_the_results": {"notes": ["By their coarse meshes of k-points, the list's energies can be several meV off.", "The magnetic order is undecided, since the lowest states are too close to rank with confidence. One of them has a net moment of 4.0 μB per formula unit, and the values are for another. Spins are parallel out to 3.81 Å, and opposed in all of the Ni2–Ni2 pairs at 4.91 Å and in none of the Ni1–Ni2 pairs at 4.97 Å. The spins form alternating (100) layers, 5.2 Å apart. The pairs that O bridges at over 140° are Ni–O–Ni at 3.81 Å (155 to 158°), all parallel.", "This is the lowest state found from 27 collinear starts. The list's distances and energies, per Ni, are from rougher runs with fewer k-points, on the structure relaxed from parallel spins. With the full k-points, and relaxed only where that promised a gain, this state lies 0.6 meV per Ni below parallel spins. Relaxing this order promised next to no gain, so its structure is the one to which the parallel start relaxed. The list leaves out further states, from +4.1 up.", "The electrons with a U may settle in several states, and this is the lowest that a search found in this cell."]}}